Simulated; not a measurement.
{"formula": "SrPdAsO6", "space_group": "P312", "property": "electric field gradients and quadrupole couplings", "method": {"name": "r²SCAN", "program": "dft", "known_error": "In our tests on 74 crystals, none a known magnet or with a U, 83 quadrupole couplings lay typically 10% from the measured ones, but small ones can be far off, and in four salts with nearly degenerate d orbitals Fe's Mössbauer splittings were mostly 1.6 to 3 times too large."}, "notes": ["The gradients are for atoms at rest. Vzz is the tensor's principal value of largest size. A coupling is the size of eQVzz/h, for the isotope's tabulated quadrupole moment Q (Stone, IAEA, INDC(NDS)-0833, 2021).", "The gradients are those of the magnetic state, whose order, uneven filling of the orbitals or slight distortion can give a site a gradient or an asymmetry that the structure's symmetry forbids. Where it makes a site's atoms differ, the largest is given. An NQR line leaves out the hyperfine field of that order, which would split it.", "The remaining notes are on the crystal's structure and ground state.", "Without a U, r²SCAN can turn an insulating oxide or halide with moments into a metal.", "r²SCAN can give a metal moments that are too large, or that the real one lacks, and can choose the wrong order."], "caution": "Some of these results are doubtful; see the notes after them.", "structure": {"cell": {"a": 5.03, "c": 5.432}, "sites": [["Sr", "1a", 0, 0, 0], ["Pd", "1d", "1/3", "2/3", 0.5], ["As", "1f", "2/3", "1/3", 0.5], ["O", "6l", 0.3853, 0.0206, 0.6939]], "relaxed_in": "r²SCAN", "starting_structure": "a calculated one from the Alexandria database"}, "values": {"sites": {"Sr": {"Vzz_1e21_V_per_m2": -7.81, "asymmetry": 0.0, "isotope": "87Sr", "quadrupole_coupling_size_MHz": 57.6, "highest_NQR_line_MHz": 9.6}, "Pd": {"Vzz_1e21_V_per_m2": null}, "As": {"Vzz_1e21_V_per_m2": 1.88, "asymmetry": 0.0, "Vzz_axis": "along c", "isotope": "75As", "quadrupole_coupling_size_MHz": 14.1, "highest_NQR_line_MHz": 7.07}, "O": {"Vzz_1e21_V_per_m2": -9.81, "asymmetry": 0.92, "isotope": "17O", "quadrupole_coupling_size_MHz": 6.07, "highest_NQR_line_MHz": 1.63}}}, "ground_state": {"method": "r²SCAN", "program": "dft", "energy_above_hull_meV_per_atom": 96, "magnetic_order": "ferromagnetic", "kind_of_order_is_decided_in_this_method": false}, "notes_on_the_results": {"notes": ["In 10²¹ V/m², Vzz comes out as −4.42 (asymmetry 0.00) at Pd. That isn't given as a value, since it's what is left of large parts that cancel, on which our codes have disagreed.", "By Löwdin's projections, As's p orbital along the axis of Vzz holds 0.64 electrons, and the two across it 0.67 each on average. These counts move charge from anions to cations, so they compare only between sites with like neighbours, and to about 0.03 electron. In our tests an imbalance of under 0.2 electron followed the gradient poorly.", "At Sr and O, a coarser mesh of k-points may change the gradient by up to a quarter, or by 0.04 × 10²¹ V/m² where it is small.", "Where the asymmetry is near 1, Vzz's sign and axis say little.", "The remaining notes are on the crystal's structure and ground state.", "The magnetic order is undecided, since the lowest states are too close to rank with confidence.", "The Pd ions lie on a symmetry axis and, by a rough count from the net moment, may have their d level partly filled. Uniform strains that split it led to no clearly lower state, but no run started from a Jahn–Teller distortion that alternates from ion to ion. So r²SCAN could have missed a gap that needs such a distortion, or an order of the orbitals or charges."]}, "run_times": {"this_property": ["r²SCAN single point with electric field gradients, 2 runs (9 atoms, spin-polarised): 49 s (2,028 k-points) and 93 s (3,840 k-points) on 16 vCPUs (AMD EPYC).", "r²SCAN single point (9 atoms, 10×10×10 k-mesh, spin-polarised): 34 s on 16 vCPUs (AMD EPYC).", "Together these used 47 vCPU-minutes."]}}